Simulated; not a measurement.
{"material": "amorphous SiO₂/largely crystalline HfO₂ with an oxide layer of 75% Y and 25% Eu", "family": "dipole layers between amorphous silica and largely crystalline hafnia", "design": {"dopant": "Y", "codopant": "Eu", "share": 25}, "added_cations_1e14_per_cm2": {"Eu": 1.81, "Y": 5.44}, "method": "Learned potentials made this structure. NEP89 quenched the two films, and PET-MAD relaxed them, and then, with every mass set to 25 u, melted the middle of the stack at 5000 K, held it at 3200 K for 4.5 ps, cooled it to 1400 K in 9 ps and then to 100 K, and relaxed it. r²SCAN in VASP at 420 eV (PAW, Γ point, dipole correction) then relaxed it for up to 12 steps, towards 0.12 eV/Å. Atoms tagged 0 stayed where the potentials put them, and those tagged 2 moved as one body. A threshold shift is the vacuum step of a blank, which is the same stack with a layer of HfO₂, less this stack's. The learned potential is poor for open 4f shells, so it melted Y in place of Eu, and only the DFT relaxation tells the two apart. There Eu is trivalent, with its 4f electrons held in the core, so their levels are left out of the gap. Our DFT code has no PAW file of Eu, Gd or Yb with 4f in the core, so VASP calculated these cells. The undoped ones are our DFT code's.", "check_against_measurements": "This method missed its check: for six elements, differences between mean shifts were 0.32 V off, where 0.25 was allowed and predicting no change gives 0.44. That supports a large change's direction, and not its size. The other quantities are unchecked. No measured shift was compared for Eu. Measured with Y alone, in other stacks: −0.14 V for 0.1 nm of its oxide, and −0.22 V for 0.7 nm (Zheng et al., IEEE Transactions on Electron Devices, 2022).", "limits": "There is no silicon channel, gate metal or fixed charge, and the layer was put at the interface by hand. The potentials have no explicit long-range electrostatics. PET-MAD's energies favour large dipoles more than r²SCAN's do, so it probably exaggerates differences between layers. The slab's free faces can set its gap. The melt's height is fixed by an assumed volume for each oxide, which the added thickness mostly repeats.", "note": "This is one small glass. Its step scatters from glass to glass by 0.6 to 1.2 V, depending on the layer, so only the mean of many is a prediction. A state's shares are of its weight inside VASP's PAW spheres, and another division would give other shares.", "zero_of_the_shifts": "The blank only adds HfO₂ to HfO₂, which should shift nothing, yet its vacuum step lies 0.26 ± 0.05 V from that of the stack with no layer, for an unknown cause. So the zero of these shifts is unsure by about that much, and those from the blank were mostly more negative than the measured ones.", "threshold_shift_of_all_cells_V": {"mean": -0.601, "standard_error": 0.073, "cells": 128, "mean_from_the_stack_with_no_layer": -0.336}, "r2SCAN": {"vacuum_step_hafnia_less_silica_eV": -1.246, "slab_gap_eV": 3.917, "highest_filled_state_shares": {"O": 0.92, "Si": 0.0, "Hf": 0.06, "Y": 0.01, "Eu": 0.01}, "lowest_empty_state_shares": {"O": 0.16, "Si": 0.0, "Hf": 0.83, "Y": 0.01, "Eu": 0.0}, "threshold_shift_V": -0.393, "largest_force_left_eV_per_angstrom": 0.119, "dopants": {"Eu": {"effective_coordination_number": 5.44, "oxygen_bond_angstrom": 2.329, "share_of_its_oxygens_on_Si": 0.5, "share_of_its_oxygens_on_Hf": 0.5}, "Y": {"effective_coordination_number": 4.86, "oxygen_bond_angstrom": 2.253, "share_of_its_oxygens_on_Si": 0.54, "share_of_its_oxygens_on_Hf": 0.46}}, "Si_O_Si_bridges": 42, "oxygens_on_one_Si": 12, "O_O_bonds": 0}, "HSE06_on_that_structure": {"slab_gap_eV": 4.97}, "structure_from_the_learned_potentials": {"cell_angstrom": [10.5, 10.5, 29.0], "elements": "O O Si O Si O Si O O O O Si O Si O O Si O O O O O O Si O O O O Si O O O Si Si Si O O Si O O Si O Si O O Si Si O O Si O Si Si O Si Si O O O O O O O O O O O Si O O Si Si O O Hf Hf O O O Hf Hf O O O O Hf Hf O Hf O Hf Hf O O O O O O O Hf Hf O O O O O O O O O Hf Hf O O O Hf Hf O O Hf O Hf O O O O Hf O Hf Hf O Hf Hf O O O O O Hf O Hf O O O Y O O O Y O Y Y O Eu O O Eu O O O O O Y Y", "tags": "00001100111011010101000000110000100001011011001110101111010001100100101011122122111212212221211121221111211112211212122221222111222112221212122111111111111111111111", "positions_angstrom": [[2.664, 7.051, 7.386], [5.564, 3.476, 7.857], [6.219, 0.589, 6.887], [2.446, 10.055, 8.797], [4.414, 3.521, 11.844], [6.381, 1.099, 10.59], [6.163, 3.412, 6.356], [1.375, 8.033, 5.353], [7.913, 9.879, 10.003], [6.807, 6.786, 10.045], [9.555, 7.702, 12.104], [8.824, 4.387, 7.175], [4.645, 3.502, 10.275], [6.073, 4.516, 14.155], [7.292, 1.156, 7.999], [0.842, 5.856, 11.499], [5.41, 6.345, 5.863], [4.141, 6.919, 9.83], [6.736, 7.254, 5.554], [0.207, 0.018, 9.91], [0.376, 8.959, 7.604], [8.032, 5.595, 7.854], [9.531, 3.603, 8.415], [0.558, 3.048, 8.437], [3.46, 4.846, 8.435], [6.916, 9.828, 6.152], [5.647, 4.256, 12.576], [8.937, 1.802, 10.227], [0.179, 8.973, 6.006], [4.008, 6.889, 5.169], [3.392, 2.081, 8.457], [5.607, 4.732, 5.539], [1.914, 5.48, 12.653], [7.649, 8.38, 6.345], [3.836, 6.4, 8.313], [9.908, 4.815, 6.034], [5.872, 1.86, 5.89], [10.493, 1.441, 10.638], [5.21, 6.528, 7.462], [0.997, 8.106, 10.088], [0.51, 4.718, 15.406], [7.77, 8.082, 7.955], [5.438, 7.423, 10.709], [9.416, 6.664, 9.705], [9.162, 8.438, 5.707], [3.307, 0.58, 7.835], [8.002, 6.807, 8.933], [0.44, 1.442, 12.174], [2.91, 4.221, 12.148], [0.934, 4.253, 5.928], [2.671, 6.695, 13.275], [4.21, 3.451, 8.721], [7.717, 0.97, 9.57], [4.751, 5.153, 14.911], [0.985, 9.381, 9.075], [6.603, 9.998, 10.99], [0.987, 2.714, 5.307], [4.154, 2.06, 12.516], [1.383, 4.032, 7.458], [1.86, 5.415, 5.295], [4.829, 0.07, 7.583], [0.906, 2.676, 9.967], [1.581, 4.265, 16.57], [2.594, 0.757, 6.38], [7.766, 3.491, 6.375], [7.009, 1.582, 18.084], [0.278, 0.039, 5.5], [2.464, 6.873, 5.766], [5.541, 7.235, 12.324], [0.528, 1.597, 7.688], [10.435, 7.133, 10.9], [1.073, 1.298, 6.159], [4.638, 4.784, 17.984], [1.223, 4.482, 13.906], [0.641, 3.623, 18.498], [2.359, 8.714, 23.41], [0.888, 8.717, 22.017], [1.733, 1.84, 18.227], [8.859, 8.725, 21.81], [2.361, 1.712, 23.41], [8.589, 5.052, 19.774], [2.275, 10.135, 19.15], [2.371, 3.798, 19.548], [1.213, 10.465, 23.831], [8.888, 10.199, 17.846], [2.36, 5.21, 23.408], [10.277, 3.463, 22.294], [4.362, 2.046, 17.878], [7.614, 5.216, 23.394], [3.658, 6.963, 23.78], [5.023, 6.964, 22.304], [1.603, 8.323, 19.838], [3.657, 10.463, 23.785], [0.94, 10.359, 16.242], [9.664, 3.833, 15.546], [8.285, 7.694, 17.517], [8.86, 1.714, 21.812], [7.731, 6.858, 19.826], [0.892, 5.213, 22.011], [5.021, 10.464, 22.307], [3.745, 5.347, 19.676], [7.298, 0.476, 15.374], [4.741, 0.074, 20.141], [7.255, 4.202, 17.249], [3.605, 8.718, 21.824], [7.538, 3.326, 19.892], [9.74, 5.112, 18.135], [4.786, 3.362, 20.204], [7.419, 9.841, 19.876], [6.135, 8.716, 22.011], [5.024, 3.463, 22.304], [3.338, 1.71, 19.573], [10.171, 3.669, 20.239], [6.137, 1.712, 22.018], [10.38, 7.236, 20.223], [10.278, 6.965, 22.293], [5.664, 8.919, 19.532], [8.91, 6.968, 23.762], [6.467, 10.462, 23.829], [7.612, 8.716, 23.396], [8.863, 5.216, 21.809], [8.906, 8.437, 19.321], [1.213, 3.464, 23.831], [8.908, 10.467, 23.773], [3.609, 1.711, 21.824], [5.68, 9.194, 17.612], [0.425, 0.274, 18.132], [2.474, 6.772, 19.178], [7.615, 1.713, 23.4], [10.275, 10.467, 22.297], [3.657, 3.46, 23.78], [7.423, 9.216, 16.383], [8.337, 1.222, 19.543], [6.137, 5.216, 22.01], [6.468, 3.468, 23.825], [1.216, 6.962, 23.826], [4.947, 7.046, 20.168], [8.908, 3.466, 23.765], [0.503, 8.314, 16.052], [3.609, 5.21, 21.824], [6.007, 3.269, 18.54], [0.891, 1.716, 22.015], [6.469, 6.966, 23.824], [6.315, 2.997, 14.796], [2.056, 2.292, 13.259], [9.714, 2.059, 18.147], [0.421, 8.544, 18.129], [9.164, 8.547, 15.138], [5.764, 0.878, 13.808], [6.878, 9.828, 12.573], [3.703, 3.682, 16.261], [3.238, 10.401, 16.226], [7.376, 5.491, 14.263], [7.78, 7.767, 13.316], [4.418, 9.899, 14.536], [3.032, 1.888, 15.169], [8.111, 2.322, 16.252], [6.494, 7.962, 15.144], [0.099, 6.272, 15.621], [5.417, 9.045, 10.476], [10.096, 10.396, 20.099], [2.478, 8.29, 15.731], [4.32, 7.583, 14.351], [8.366, 5.852, 16.308]]}, "structure_after_r2SCAN": {"cell_angstrom": [10.5, 10.5, 29.0], "elements": "O O Si O Si O Si O O O O Si O Si O O Si O O O O O O Si O O O O Si O O O Si Si Si O O Si O O Si O Si O O Si Si O O Si O Si Si O Si Si O O O O O O O O O O O Si O O Si Si O O Hf Hf O O O Hf Hf O O O O Hf Hf O Hf O Hf Hf O O O O O O O Hf Hf O O O O O O O O O Hf Hf O O O Hf Hf O O Hf O Hf O O O O Hf O Hf Hf O Hf Hf O O O O O Hf O Hf O O O Y O O O Y O Y Y O Eu O O Eu O O O O O Y Y", "tags": "00001100111011010101000000110000100001011011001110101111010001100100101011122122111212212221211121221111211112211212122221222111222112221212122111111111111111111111", "positions_angstrom": [[2.664, 7.051, 7.386], [5.564, 3.476, 7.857], [6.219, 0.589, 6.887], [2.446, 10.055, 8.797], [4.308, 3.572, 11.779], [6.255, 1.149, 10.497], [6.163, 3.412, 6.356], [1.375, 8.033, 5.353], [7.826, 9.92, 10.024], [6.769, 6.816, 10.038], [9.587, 7.732, 12.09], [8.824, 4.387, 7.175], [4.672, 3.547, 10.247], [5.816, 4.66, 14.125], [7.292, 1.156, 7.999], [0.78, 5.84, 11.327], [5.41, 6.345, 5.863], [4.079, 6.912, 9.821], [6.736, 7.254, 5.554], [0.126, 0.035, 9.828], [0.376, 8.959, 7.604], [8.032, 5.595, 7.854], [9.531, 3.603, 8.415], [0.558, 3.048, 8.437], [3.46, 4.846, 8.435], [6.916, 9.828, 6.152], [5.55, 4.222, 12.562], [8.852, 1.845, 10.224], [0.179, 8.973, 6.006], [4.008, 6.889, 5.169], [3.392, 2.081, 8.457], [5.607, 4.732, 5.539], [1.837, 5.577, 12.512], [7.649, 8.38, 6.345], [3.836, 6.4, 8.313], [9.908, 4.815, 6.034], [5.872, 1.86, 5.89], [10.395, 1.426, 10.602], [5.21, 6.528, 7.462], [0.993, 8.143, 10.077], [0.312, 4.901, 15.187], [7.77, 8.082, 7.955], [5.369, 7.453, 10.651], [9.38, 6.715, 9.682], [9.162, 8.438, 5.707], [3.307, 0.58, 7.835], [7.971, 6.81, 8.923], [0.241, 1.375, 12.159], [2.852, 4.333, 12.043], [0.934, 4.253, 5.928], [2.52, 6.849, 13.097], [4.21, 3.451, 8.721], [7.65, 1.006, 9.567], [4.473, 5.382, 14.716], [0.977, 9.399, 9.058], [6.442, 10.051, 10.905], [0.987, 2.714, 5.307], [3.956, 2.103, 12.371], [1.383, 4.032, 7.458], [1.86, 5.415, 5.295], [4.829, 0.07, 7.583], [0.869, 2.652, 9.981], [1.355, 4.456, 16.365], [2.594, 0.757, 6.38], [7.766, 3.491, 6.375], [6.684, 1.748, 17.76], [0.278, 0.039, 5.5], [2.464, 6.873, 5.766], [5.417, 7.284, 12.25], [0.528, 1.597, 7.688], [10.416, 7.172, 10.852], [1.073, 1.298, 6.159], [4.334, 4.901, 17.681], [1.102, 4.608, 13.737], [0.322, 3.783, 18.201], [1.952, 8.833, 23.03], [0.481, 8.836, 21.636], [1.382, 1.987, 17.943], [8.452, 8.844, 21.429], [1.953, 1.831, 23.029], [8.17, 5.122, 19.336], [1.946, 10.268, 18.779], [2.014, 3.948, 19.251], [0.806, 10.584, 23.45], [8.562, 10.385, 17.527], [1.952, 5.329, 23.027], [9.869, 3.582, 21.914], [4.025, 2.15, 17.581], [7.206, 5.335, 23.014], [3.25, 7.082, 23.399], [4.615, 7.084, 21.924], [1.271, 8.466, 19.5], [3.249, 10.582, 23.404], [0.654, 10.517, 15.947], [9.475, 4.008, 15.321], [7.936, 7.89, 17.281], [8.452, 1.834, 21.432], [7.42, 6.988, 19.528], [0.484, 5.332, 21.631], [4.613, 10.583, 21.926], [3.378, 5.489, 19.321], [7.124, 0.628, 15.075], [4.377, 0.17, 19.789], [7.107, 4.56, 17.398], [3.198, 8.837, 21.444], [7.127, 3.362, 19.686], [9.54, 5.345, 17.871], [4.404, 3.47, 19.856], [7.074, 10.012, 19.54], [5.728, 8.834, 21.63], [4.616, 3.582, 21.923], [2.977, 1.834, 19.244], [9.744, 3.77, 19.875], [5.73, 1.832, 21.637], [10.061, 7.41, 19.877], [9.871, 7.084, 21.912], [5.347, 9.036, 19.214], [8.503, 7.087, 23.382], [6.06, 10.581, 23.448], [7.205, 8.835, 23.015], [8.456, 5.335, 21.429], [8.57, 8.584, 19.07], [0.805, 3.584, 23.45], [8.501, 10.586, 23.392], [3.202, 1.83, 21.443], [5.352, 9.37, 17.307], [0.082, 0.425, 17.813], [2.112, 6.906, 18.835], [7.207, 1.832, 23.019], [9.867, 10.586, 21.916], [3.25, 3.579, 23.399], [7.148, 9.389, 16.143], [7.989, 1.383, 19.246], [5.73, 5.335, 21.629], [6.061, 3.587, 23.445], [0.808, 7.081, 23.445], [4.575, 7.169, 19.805], [8.5, 3.585, 23.385], [0.283, 8.496, 15.762], [3.202, 5.329, 21.443], [5.676, 3.392, 18.274], [0.484, 1.834, 21.634], [6.062, 7.085, 23.443], [5.869, 3.198, 14.947], [1.848, 2.39, 13.066], [9.388, 2.215, 17.848], [0.091, 8.707, 17.795], [8.905, 8.694, 14.945], [5.523, 0.988, 13.661], [6.641, 9.896, 12.488], [3.444, 3.795, 15.981], [2.99, 10.558, 16.084], [7.172, 5.529, 14.209], [7.65, 7.835, 13.15], [4.236, 10.044, 14.429], [2.73, 1.992, 14.955], [7.914, 2.458, 16.001], [6.291, 8.042, 14.967], [-0.108, 6.459, 15.34], [5.323, 9.06, 10.327], [9.747, 10.532, 19.763], [2.268, 8.458, 15.549], [4.133, 7.744, 14.234], [8.171, 6.072, 16.146]]}, "run_times": ["melt and quench of 2 cells with the learned potential PET-MAD, 64 runs (164 atoms): 2,312 to 5,777 s each on 4 vCPUs (AMD EPYC, Intel Xeon).", "r²SCAN relaxation in VASP, 128 runs (164 atoms): 1,114 to 4,416 s each on 16 vCPUs (AMD EPYC, Intel Xeon).", "HSE06 single point in VASP, 4 runs (164 atoms): 1,417 to 2,151 s each on 16 vCPUs (AMD EPYC)."]}